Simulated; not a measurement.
{"formula": "LaCuAlGe2", "space_group": "I-4m2", "property": "optical response and colour of a metal", "method": {"name": "r²SCAN", "program": "dft", "known_error": "In our tests on 21 metals, its reflectance near 633 nm missed the measured one by 4 percentage points in the median, but by 19 to 28 in copper, TiN and AuAl₂, and in an earlier test by 38 in VN."}, "notes": ["The spectrum is that of independent particles, without local fields or spin–orbit coupling. The free electrons' damping isn't calculated, but taken as 0.1 eV. The transitions between bands are smeared by 0.1 eV, and their lifetimes, which would smooth peaks and dips, are left out.", "A reflectance is a flat surface's at normal incidence, and the colour is that of its mirror reflection in daylight. They and ε are means over polarisations. The film is free-standing and has that mean ε, and the sunlight is AM1.5G. The sphere is far smaller than the wavelength, and a value for a range is a mean over photon energy. The dip is the lowest clear local minimum from 390 to 750 nm, and its place is only rough.", "r²SCAN puts the filled d bands of Cu too high, so any transitions from them begin too low, in a true metal by some tenths of an eV. r²SCAN misplaces the f levels of La, so the transitions from or to them are unreliable.", "The lowest plasmon is taken as the first energy at which ε₁ rises through zero with an ε₂ under 2, or under 5 if that zero is sharp. The strongest peak of energy loss can lie far higher. Over 8 eV ε₁ often grazes zero, so the plasmon can be many eV wide, and another zero could have counted. Its energy hasn't been tested against measurement."], "structure": {"cell": {"a": 4.123, "c": 11.381}, "sites": [["La", "2a", 0, 0, 0], ["Cu", "2c", 0, 0.5, 0.25], ["Al", "2d", 0, 0.5, 0.75], ["Ge", "4e", 0, 0, 0.3802]], "relaxed_in": "r²SCAN", "starting_structure": "a calculated one from the Alexandria database"}, "values": {"unscreened_plasma_energy_of_free_electrons_eV": 4.66, "least_unscreened_plasma_energy_over_polarisations_eV": 3.82, "polarisation_of_plasmon_and_onset": "along c", "lowest_plasmon_eV": 14.44, "interband_onset_eV": null, "reflectance_percent": {"450 nm": 51, "550 nm": 56, "633 nm": 55, "650 nm": 55}, "permittivity_at_633_nm": {"ε1": 1.9, "ε2": 24}, "dip_in_reflectance": {"wavelength_nm": 420, "reflectance_percent": 50}, "interband_ε2": {"0.5 eV": 44, "0.75 eV": 36, "1 eV": 27, "1.25 eV": 21, "1.5 eV": 24, "2 eV": 24, "3 eV": 16, "5 eV": 9.4}, "colour_CIELAB": {"L*": 79, "a*": 0, "b*": 4, "C*": 4}, "sunlight_absorbed_by_an_opaque_piece_percent": 42, "daylight_through_a_10_nm_film_percent": 22, "width_of_hyperbolic_range_eV": 0.0, "absorption_of_a_small_sphere_in_water_um2_per_um3": {"400 to 700 nm": 13, "700 to 1350 nm": 5.2}, "mean_interband_ε2_from_800_to_2500_nm": 29}, "ground_state": {"method": "r²SCAN", "program": "dft", "energy_above_hull_meV_per_atom": 54, "magnetic_order": "none"}, "notes_on_the_results": {"notes": ["The free electrons' plasma energy is 4.66 eV (3.8 across c and 6.0 along c). The plasmon is given for light polarised along c, where the crystal conducts best. With the transitions between bands, the lowest plasmon lies at 14.44 eV, where that polarisation's ε₁ rises through zero and ε₂, with the free electrons' part, is 0.39.", "For light polarised along c, the ε₂ of the transitions between bands is already over 1 at 0.3 eV, the lowest energy that is looked at, so no onset is given. A clear window, in which it stays under 1 just above the plasmon, is looked for only where the plasmon lies under 5 eV.", "At 633 nm, by axis, ε is 6.1 + 21i across c and −6.7 + 30i along c. Depending on the polarisation, it reflects 51% across c and 64% along c, a contrast of 13 points.", "The absorption of a small sphere of it in water has no strong, clear peak between 0.5 and 5 eV, but rises to 56 μm² per μm³ by 5 eV. The sphere's plasmon needs ε₁ near −3.5 and a small ε₂.", "From 0.89 eV to 3.43 eV, ε₁ is negative for one polarisation and positive for another. But to count as hyperbolic it has to be larger in size than ε₂ in both, and no such range is 0.05 eV wide. Within that stretch it comes nearest at 1.35 eV, where ε is 9.6 + 21i across c and −12 + 26i along c."]}, "run_times": {"this_property": ["r²SCAN single point with independent-particle optics (5 atoms, 800 k-points, 400-point k-mesh for the optics, 72 bands, k·p interpolation between the k-points): 39 s on 4 vCPUs (AMD EPYC)."]}}